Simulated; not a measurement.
{"series": "on hydroxylated monoclinic HfO₂(001), with 7.6 bridging OH per nm²: first a precursor of Hf binds at O–H and loses NMe₂ as HNMe₂; and in this step H₂O replaces the grafted group's NMe₂ with OH, releasing HNMe₂", "what_changes": "the rest of the precursor", "about": "These values are gathered from the members' own records, and the series may have further members that aren't given here. A pair of members is compared in the methods that have both. The methods disagree on it if two put it in opposite orders, each by more than any stated margin, and it's otherwise too close to tell if one is within that margin. Signs are counted likewise. A percentage is null where the mean size is within the margin. Agreement between methods doesn't show that they're right.", "quantities": [{"quantity": "the barrier from the lowest earlier minimum on the surface to the saddle, in eV", "methods_and_checks": ["Plane-wave PAW DFT on slabs in the DFT code, with no zero-point terms. A learned potential proposed the structures, r²SCAN+rVV10 converged them, and any other method is a single point on those. This sort of step missed our check against measurements. Against 4 measured apparent activation energies, of silanes with silica's OH and of water with Al–CH₃, with zero-point terms added, r²SCAN+rVV10 was off by 0.27 eV on average (31% of their mean size), and too low in 2. On the same structures the error was 0.26 eV (30%) in HSE06-D3(BJ), 0.28 eV (33%) in rev-vdW-DF2, 0.48 eV (56%) in RPBE. Of 5 differences over 0.3 eV between those cases, r²SCAN+rVV10 had the right sign in 3, and was off by 0.45 eV (55%) on average. One reference was measured in supercritical CO₂, and one is our slope through two measured rates. No barrier of a metal precursor, or on a nitride, was checked. As a rough test of energies, one molecule's ligand exchanges in r²SCAN+rVV10 released this share of a whole cycle's measured heat, which includes the film's condensation: 72% for Al₂O₃. RPBE has no dispersion term, so can put a state that dispersion binds, as it does a large adsorbed molecule, far too high. The methods' agreement is therefore also counted without it."], "members": [{"member": "Hf(NMe₂)₄", "note": "Its own record lists a doubt. Its largest rise ends at a product far above its lowest. Its barrier is out of a deeper well, in which a bond has already changed.", "r²SCAN+rVV10": 0.23, "HSE06-D3(BJ)": 0.25, "rev-vdW-DF2": 0.24, "RPBE": 0.28, "ωB97M-V": 0.2}, {"member": "HfCp(NMe₂)₃", "note": "Its own record lists a doubt. It counts from the gas bound at another site. Its largest rise ends at a product far above its lowest.", "r²SCAN+rVV10": 0.85, "HSE06-D3(BJ)": 0.86, "rev-vdW-DF2": 0.87, "RPBE": 0.93, "ωB97M-V": 0.87}], "agreement": {"margin": 0.03, "all methods but RPBE": {"on_each_member's_sign": {"agree": 2, "disagree": 0}, "on_each_pair's_order": {"agree": 1, "disagree": 0}}, "all methods": {"on_each_member's_sign": {"agree": 2, "disagree": 0}, "on_each_pair's_order": {"agree": 1, "disagree": 0}}, "HSE06-D3(BJ) against r²SCAN+rVV10": {"on_each_member's_sign": {"agree": 2, "disagree": 0}, "on_each_pair's_order": {"agree": 1, "disagree": 0}, "mean_difference": 0.015, "mean_absolute_difference_as_percent_of_the_mean_size": 2.8, "mean_absolute_difference_in_changes_between_members_as_percent_of_their_mean_size": 1.6}, "rev-vdW-DF2 against r²SCAN+rVV10": {"on_each_member's_sign": {"agree": 2, "disagree": 0}, "on_each_pair's_order": {"agree": 1, "disagree": 0}, "mean_difference": 0.015, "mean_absolute_difference_as_percent_of_the_mean_size": 2.8, "mean_absolute_difference_in_changes_between_members_as_percent_of_their_mean_size": 1.6}, "ωB97M-V against r²SCAN+rVV10": {"on_each_member's_sign": {"agree": 2, "disagree": 0}, "on_each_pair's_order": {"agree": 1, "disagree": 0}, "mean_difference": -0.005, "mean_absolute_difference_as_percent_of_the_mean_size": 4.6, "mean_absolute_difference_in_changes_between_members_as_percent_of_their_mean_size": 8.1}, "RPBE against r²SCAN+rVV10": {"on_each_member's_sign": {"agree": 2, "disagree": 0}, "on_each_pair's_order": {"agree": 1, "disagree": 0}, "mean_difference": 0.065, "mean_absolute_difference_as_percent_of_the_mean_size": 12.0, "mean_absolute_difference_in_changes_between_members_as_percent_of_their_mean_size": 4.8}}}, {"quantity": "the largest rise on the whole way from the reactants to the products, any desorption included, in eV", "methods_and_checks": ["Plane-wave PAW DFT on slabs in the DFT code, with no zero-point terms. A learned potential proposed the structures, r²SCAN+rVV10 converged them, and any other method is a single point on those. This sort of step missed our check against measurements. Against 4 measured apparent activation energies, of silanes with silica's OH and of water with Al–CH₃, with zero-point terms added, r²SCAN+rVV10 was off by 0.27 eV on average (31% of their mean size), and too low in 2. On the same structures the error was 0.26 eV (30%) in HSE06-D3(BJ), 0.28 eV (33%) in rev-vdW-DF2, 0.48 eV (56%) in RPBE. Of 5 differences over 0.3 eV between those cases, r²SCAN+rVV10 had the right sign in 3, and was off by 0.45 eV (55%) on average. One reference was measured in supercritical CO₂, and one is our slope through two measured rates. No barrier of a metal precursor, or on a nitride, was checked. As a rough test of energies, one molecule's ligand exchanges in r²SCAN+rVV10 released this share of a whole cycle's measured heat, which includes the film's condensation: 72% for Al₂O₃. RPBE has no dispersion term, so can put a state that dispersion binds, as it does a large adsorbed molecule, far too high. The methods' agreement is therefore also counted without it."], "members": [{"member": "Hf(NMe₂)₄", "note": "Its own record lists a doubt. Its largest rise ends at a product far above its lowest. Its barrier is out of a deeper well, in which a bond has already changed.", "r²SCAN+rVV10": 1.04, "HSE06-D3(BJ)": 1.04, "rev-vdW-DF2": 0.91, "RPBE": 0.28, "ωB97M-V": 1.08}, {"member": "HfCp(NMe₂)₃", "note": "Its own record lists a doubt. Its largest rise ends at a product far above its lowest.", "r²SCAN+rVV10": 0.86, "HSE06-D3(BJ)": 0.86, "rev-vdW-DF2": 0.87, "RPBE": 0.93, "ωB97M-V": 0.91}], "agreement": {"margin": 0.03, "all methods but RPBE": {"on_each_member's_sign": {"agree": 2, "disagree": 0}, "on_each_pair's_order": {"agree": 1, "disagree": 0}}, "all methods": {"on_each_member's_sign": {"agree": 2, "disagree": 0}, "on_each_pair's_order": {"agree": 0, "disagree": 1}}, "HSE06-D3(BJ) against r²SCAN+rVV10": {"on_each_member's_sign": {"agree": 2, "disagree": 0}, "on_each_pair's_order": {"agree": 1, "disagree": 0}, "mean_difference": 0.0, "mean_absolute_difference_as_percent_of_the_mean_size": 0.0, "mean_absolute_difference_in_changes_between_members_as_percent_of_their_mean_size": 0.0}, "rev-vdW-DF2 against r²SCAN+rVV10": {"on_each_member's_sign": {"agree": 2, "disagree": 0}, "on_each_pair's_order": {"agree": 1, "disagree": 0}, "mean_difference": -0.06, "mean_absolute_difference_as_percent_of_the_mean_size": 7.4, "mean_absolute_difference_in_changes_between_members_as_percent_of_their_mean_size": 77.8}, "ωB97M-V against r²SCAN+rVV10": {"on_each_member's_sign": {"agree": 2, "disagree": 0}, "on_each_pair's_order": {"agree": 1, "disagree": 0}, "mean_difference": 0.045, "mean_absolute_difference_as_percent_of_the_mean_size": 4.7, "mean_absolute_difference_in_changes_between_members_as_percent_of_their_mean_size": 5.6}, "RPBE against r²SCAN+rVV10": {"on_each_member's_sign": {"agree": 2, "disagree": 0}, "on_each_pair's_order": {"agree": 0, "disagree": 1}, "mean_difference": -0.345, "mean_absolute_difference_as_percent_of_the_mean_size": 43.7, "mean_absolute_difference_in_changes_between_members_as_percent_of_their_mean_size": 461.1}}}, {"quantity": "the saddle's energy from the gas, in eV", "methods_and_checks": ["Plane-wave PAW DFT on slabs in the DFT code, with no zero-point terms. A learned potential proposed the structures, r²SCAN+rVV10 converged them, and any other method is a single point on those. This sort of step missed our check against measurements. Against 4 measured apparent activation energies, of silanes with silica's OH and of water with Al–CH₃, with zero-point terms added, r²SCAN+rVV10 was off by 0.27 eV on average (31% of their mean size), and too low in 2. On the same structures the error was 0.26 eV (30%) in HSE06-D3(BJ), 0.28 eV (33%) in rev-vdW-DF2, 0.48 eV (56%) in RPBE. Of 5 differences over 0.3 eV between those cases, r²SCAN+rVV10 had the right sign in 3, and was off by 0.45 eV (55%) on average. One reference was measured in supercritical CO₂, and one is our slope through two measured rates. No barrier of a metal precursor, or on a nitride, was checked. As a rough test of energies, one molecule's ligand exchanges in r²SCAN+rVV10 released this share of a whole cycle's measured heat, which includes the film's condensation: 72% for Al₂O₃. RPBE has no dispersion term, so can put a state that dispersion binds, as it does a large adsorbed molecule, far too high. The methods' agreement is therefore also counted without it."], "members": [{"member": "Hf(NMe₂)₄", "note": "Its own record lists a doubt. Its largest rise ends at a product far above its lowest. Its barrier is out of a deeper well, in which a bond has already changed.", "r²SCAN+rVV10": -1.01, "HSE06-D3(BJ)": -0.87, "rev-vdW-DF2": -0.82, "RPBE": -0.05, "ωB97M-V": -0.93}, {"member": "HfCp(NMe₂)₃", "note": "Its own record lists a doubt. Its largest rise ends at a product far above its lowest.", "r²SCAN+rVV10": -0.13, "HSE06-D3(BJ)": 0.0, "rev-vdW-DF2": 0.05, "RPBE": 0.73, "ωB97M-V": -0.08}], "agreement": {"margin": 0.03, "all methods but RPBE": {"on_each_member's_sign": {"agree": 1, "disagree": 1}, "on_each_pair's_order": {"agree": 1, "disagree": 0}}, "all methods": {"on_each_member's_sign": {"agree": 1, "disagree": 1}, "on_each_pair's_order": {"agree": 1, "disagree": 0}}, "HSE06-D3(BJ) against r²SCAN+rVV10": {"on_each_member's_sign": {"agree": 1, "disagree": 0, "too_close_to_tell": 1}, "on_each_pair's_order": {"agree": 1, "disagree": 0}, "mean_difference": 0.135, "mean_absolute_difference_as_percent_of_the_mean_size": 23.7, "mean_absolute_difference_in_changes_between_members_as_percent_of_their_mean_size": 1.1}, "rev-vdW-DF2 against r²SCAN+rVV10": {"on_each_member's_sign": {"agree": 1, "disagree": 1}, "on_each_pair's_order": {"agree": 1, "disagree": 0}, "mean_difference": 0.185, "mean_absolute_difference_as_percent_of_the_mean_size": 32.5, "mean_absolute_difference_in_changes_between_members_as_percent_of_their_mean_size": 1.1}, "ωB97M-V against r²SCAN+rVV10": {"on_each_member's_sign": {"agree": 2, "disagree": 0}, "on_each_pair's_order": {"agree": 1, "disagree": 0}, "mean_difference": 0.065, "mean_absolute_difference_as_percent_of_the_mean_size": 11.4, "mean_absolute_difference_in_changes_between_members_as_percent_of_their_mean_size": 3.4}, "RPBE against r²SCAN+rVV10": {"on_each_member's_sign": {"agree": 1, "disagree": 1}, "on_each_pair's_order": {"agree": 1, "disagree": 0}, "mean_difference": 0.91, "mean_absolute_difference_as_percent_of_the_mean_size": 159.6, "mean_absolute_difference_in_changes_between_members_as_percent_of_their_mean_size": 11.4}}}, {"quantity": "the adsorption energy, in eV", "methods_and_checks": ["Plane-wave PAW DFT on slabs in the DFT code, with no zero-point terms. A learned potential proposed the structures, r²SCAN+rVV10 converged them, and any other method is a single point on those. This sort of step missed our check against measurements. Against 4 measured apparent activation energies, of silanes with silica's OH and of water with Al–CH₃, with zero-point terms added, r²SCAN+rVV10 was off by 0.27 eV on average (31% of their mean size), and too low in 2. On the same structures the error was 0.26 eV (30%) in HSE06-D3(BJ), 0.28 eV (33%) in rev-vdW-DF2, 0.48 eV (56%) in RPBE. Of 5 differences over 0.3 eV between those cases, r²SCAN+rVV10 had the right sign in 3, and was off by 0.45 eV (55%) on average. One reference was measured in supercritical CO₂, and one is our slope through two measured rates. No barrier of a metal precursor, or on a nitride, was checked. As a rough test of energies, one molecule's ligand exchanges in r²SCAN+rVV10 released this share of a whole cycle's measured heat, which includes the film's condensation: 72% for Al₂O₃. RPBE has no dispersion term, so can put a state that dispersion binds, as it does a large adsorbed molecule, far too high. The methods' agreement is therefore also counted without it."], "members": [{"member": "Hf(NMe₂)₄", "note": "Its own record lists a doubt. Its largest rise ends at a product far above its lowest. Its barrier is out of a deeper well, in which a bond has already changed.", "r²SCAN+rVV10": -1.05, "HSE06-D3(BJ)": -0.91, "rev-vdW-DF2": -0.85, "RPBE": -0.09, "ωB97M-V": -1.03}, {"member": "HfCp(NMe₂)₃", "note": "Its own record lists a doubt. Its largest rise ends at a product far above its lowest.", "r²SCAN+rVV10": -0.98, "HSE06-D3(BJ)": -0.87, "rev-vdW-DF2": -0.82, "RPBE": -0.2, "ωB97M-V": -0.95}], "agreement": {"margin": 0.03, "all methods but RPBE": {"on_each_member's_sign": {"agree": 2, "disagree": 0}, "on_each_pair's_order": {"agree": 0, "disagree": 0, "too_close_to_tell": 1}}, "all methods": {"on_each_member's_sign": {"agree": 2, "disagree": 0}, "on_each_pair's_order": {"agree": 0, "disagree": 1}}, "HSE06-D3(BJ) against r²SCAN+rVV10": {"on_each_member's_sign": {"agree": 2, "disagree": 0}, "on_each_pair's_order": {"agree": 1, "disagree": 0}, "mean_difference": 0.125, "mean_absolute_difference_as_percent_of_the_mean_size": 12.3, "mean_absolute_difference_in_changes_between_members_as_percent_of_their_mean_size": 42.9}, "rev-vdW-DF2 against r²SCAN+rVV10": {"on_each_member's_sign": {"agree": 2, "disagree": 0}, "on_each_pair's_order": {"agree": 0, "disagree": 0, "too_close_to_tell": 1}, "mean_difference": 0.18, "mean_absolute_difference_as_percent_of_the_mean_size": 17.7, "mean_absolute_difference_in_changes_between_members_as_percent_of_their_mean_size": 57.1}, "ωB97M-V against r²SCAN+rVV10": {"on_each_member's_sign": {"agree": 2, "disagree": 0}, "on_each_pair's_order": {"agree": 1, "disagree": 0}, "mean_difference": 0.025, "mean_absolute_difference_as_percent_of_the_mean_size": 2.5, "mean_absolute_difference_in_changes_between_members_as_percent_of_their_mean_size": 14.3}, "RPBE against r²SCAN+rVV10": {"on_each_member's_sign": {"agree": 2, "disagree": 0}, "on_each_pair's_order": {"agree": 0, "disagree": 1}, "mean_difference": 0.87, "mean_absolute_difference_as_percent_of_the_mean_size": 85.7, "mean_absolute_difference_in_changes_between_members_as_percent_of_their_mean_size": 257.1}}}, {"quantity": "the reaction energy, in eV", "methods_and_checks": ["Plane-wave PAW DFT on slabs in the DFT code, with no zero-point terms. A learned potential proposed the structures, r²SCAN+rVV10 converged them, and any other method is a single point on those. This sort of step missed our check against measurements. Against 4 measured apparent activation energies, of silanes with silica's OH and of water with Al–CH₃, with zero-point terms added, r²SCAN+rVV10 was off by 0.27 eV on average (31% of their mean size), and too low in 2. On the same structures the error was 0.26 eV (30%) in HSE06-D3(BJ), 0.28 eV (33%) in rev-vdW-DF2, 0.48 eV (56%) in RPBE. Of 5 differences over 0.3 eV between those cases, r²SCAN+rVV10 had the right sign in 3, and was off by 0.45 eV (55%) on average. One reference was measured in supercritical CO₂, and one is our slope through two measured rates. No barrier of a metal precursor, or on a nitride, was checked. As a rough test of energies, one molecule's ligand exchanges in r²SCAN+rVV10 released this share of a whole cycle's measured heat, which includes the film's condensation: 72% for Al₂O₃. RPBE has no dispersion term, so can put a state that dispersion binds, as it does a large adsorbed molecule, far too high. The methods' agreement is therefore also counted without it."], "members": [{"member": "Hf(NMe₂)₄", "note": "Its own record lists a doubt. Its largest rise ends at a product far above its lowest. Its barrier is out of a deeper well, in which a bond has already changed.", "r²SCAN+rVV10": -1.0, "HSE06-D3(BJ)": -0.92, "rev-vdW-DF2": -0.98, "RPBE": -1.73, "ωB97M-V": -0.93}, {"member": "HfCp(NMe₂)₃", "note": "Its own record lists a doubt. Its largest rise ends at a product far above its lowest.", "r²SCAN+rVV10": -1.33, "HSE06-D3(BJ)": -1.24, "rev-vdW-DF2": -1.3, "RPBE": -2.05, "ωB97M-V": -1.2}], "agreement": {"margin": 0.03, "all methods but RPBE": {"on_each_member's_sign": {"agree": 2, "disagree": 0}, "on_each_pair's_order": {"agree": 1, "disagree": 0}}, "all methods": {"on_each_member's_sign": {"agree": 2, "disagree": 0}, "on_each_pair's_order": {"agree": 1, "disagree": 0}}, "HSE06-D3(BJ) against r²SCAN+rVV10": {"on_each_member's_sign": {"agree": 2, "disagree": 0}, "on_each_pair's_order": {"agree": 1, "disagree": 0}, "mean_difference": 0.085, "mean_absolute_difference_as_percent_of_the_mean_size": 7.3, "mean_absolute_difference_in_changes_between_members_as_percent_of_their_mean_size": 3.0}, "rev-vdW-DF2 against r²SCAN+rVV10": {"on_each_member's_sign": {"agree": 2, "disagree": 0}, "on_each_pair's_order": {"agree": 1, "disagree": 0}, "mean_difference": 0.025, "mean_absolute_difference_as_percent_of_the_mean_size": 2.1, "mean_absolute_difference_in_changes_between_members_as_percent_of_their_mean_size": 3.0}, "ωB97M-V against r²SCAN+rVV10": {"on_each_member's_sign": {"agree": 2, "disagree": 0}, "on_each_pair's_order": {"agree": 1, "disagree": 0}, "mean_difference": 0.1, "mean_absolute_difference_as_percent_of_the_mean_size": 8.6, "mean_absolute_difference_in_changes_between_members_as_percent_of_their_mean_size": 18.2}, "RPBE against r²SCAN+rVV10": {"on_each_member's_sign": {"agree": 2, "disagree": 0}, "on_each_pair's_order": {"agree": 1, "disagree": 0}, "mean_difference": -0.725, "mean_absolute_difference_as_percent_of_the_mean_size": 62.2, "mean_absolute_difference_in_changes_between_members_as_percent_of_their_mean_size": 3.0}}}]}